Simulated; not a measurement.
{"formula": "ZrVSi2O7", "space_group": "C2", "property": "piezoelectric response", "method": {"name": "r²SCAN+U (U = 1 eV on V), from the Berry phases and stresses of strained cells, the Born charges and the vibrations at Γ, at 0 K, with those charges from Berry phases, and with the electronic permittivity in HSE06, in its magnetic order", "program": "dft", "known_error": "In our tests of r²SCAN on three crystals like wurtzite, d₃₃ was 2 to 20% from the measured one, and a soft crystal's coefficients, or those whose electrons' and atoms' parts largely cancel, can be much further off; none of those tests was on a magnet."}, "notes": ["Perturbation theory here doesn't take r²SCAN with spin, so the electronic permittivity, on which k² and g rest in part, is HSE06's. In our tests HSE06's electronic permittivity was 5% below the measured one in MnO, and 7 to 25% below PBEsol+U's in four oxides.", "The coefficients are the independent ones of one domain, in Voigt's notation, with x along a and y in the plane of a and b. e is for a held strain, and d for a free crystal. Both change sign in the inverted crystal.", "The remaining notes are on the crystal's structure and ground state.", "In our tests on oxides, the gap in r²SCAN with a U missed measured ones by 0.5 eV on average, and was about as often too wide as too narrow.", "r²SCAN+U can choose the wrong magnetic order, or give one to a crystal that really has none."], "caution": "Some of these results are doubtful; see the notes after them.", "values": {"largest_longitudinal_e_C_per_m2": 0.41, "largest_longitudinal_d_pC_per_N": 1.9, "largest_shear_d_pC_per_N": 3.1, "size_of_hydrostatic_d_pC_per_N": 1.9, "largest_longitudinal_g_mV_m_per_N": 24.7, "largest_thickness_coupling_k2_percent": 0.9, "largest_shear_thickness_coupling_k2_percent": 1.0, "largest_clamped_film_e31f_C_per_m2": 0.44, "largest_harvesting_figure_GPa": 2.5, "e_C_per_m2": {"e14": -0.24, "e16": -0.07, "e21": 0.34, "e22": 0.18, "e23": 0.32, "e25": -0.18, "e34": 0.19, "e36": -0.03}, "d_pC_per_N": {"d14": -2.4, "d16": -0.4, "d21": 0.6, "d22": 0.3, "d23": 1.0, "d25": -2.1, "d34": 2.2, "d36": -1.1}, "elastic_constants_GPa": {"C11": 285, "C12": 94.6, "C13": 117, "C22": 218, "C23": 138, "C33": 241, "C44": 97.9, "C55": 94.9, "C66": 68.5, "C15": -14.1, "C25": 36.9, "C35": 16.2, "C46": 19.9}}, "structure": {"cell": {"a": 6.561, "b": 8.528, "c": 4.719, "beta": 102.06}, "sites": [["Zr", "2a", 0, 0, 0], ["V", "2a", 0, 0.3752, 0], ["Si", "4c", 0.222, 0.6867, 0.4086], ["O", "2b", 0, 0.6827, 0.5], ["O", "4c", 0.112, 0.1853, 0.2823], ["O", "4c", 0.227, 0.8448, 0.2134], ["O", "4c", 0.2462, 0.5317, 0.2172]], "relaxed_in": "r²SCAN+U (U = 1 eV on V)", "starting_structure": "a calculated one from the Open Quantum Materials Database"}, "ground_state": {"method": "r²SCAN+U", "program": "dft", "energy_above_hull_meV_per_atom": 53, "magnetic_order": "antiferromagnetic"}, "notes_on_the_results": {"notes": ["The longitudinal e is largest in size along (x, y, z) = (−0.39, 0.64, 0.66), at +0.41 C/m². Of that, −0.08 comes from the electrons with the atoms held, and +0.49 from the atoms' shifts, to which the vibration at 192 cm⁻¹ (33% Zr, 29% O, 24% V and 14% Si, by kinetic energy) gives +0.27.", "A plate's most nearly longitudinal thickness vibration has a coupling k² of up to 0.9%, with the plate's normal along (x, y, z) = (−0.42, 0.67, 0.61). Along it, the static permittivity with the cell held is 8.9, and the stiffness against stretching is 237 GPa. A shear thickness vibration's k² is up to 1.0%, with the normal along (x, y, z) = (−0.45, 0.00, 0.89). Its motion is along (x, y, z) = (0.00, 1.00, 0.00), with an e of 0.25 C/m² in size and a stiffness at zero field of 75.8 GPa. The static permittivity along that normal is 8.8.", "In a film that its substrate holds in the plane, the transverse coefficient e₃₁,f, which is the charge on its faces for a stretch in the plane, is up to 0.44 C/m² in size, with the film's normal along b. With that normal, e₃₁,f is +0.44 C/m² for a stretch along (x, y, z) = (0.75, 0.00, −0.66), against +0.02 for one across that. Of the +0.44, +0.02 comes from the electrons with the atoms held, and +0.42 from the atoms' shifts, to which the vibration at 192 cm⁻¹ (33% Zr, 29% O, 24% V and 14% Si, by kinetic energy) gives +0.29. The harvesting figure e₃₁,f²/ε is up to 2.5 GPa, with the normal along b, where the film's relative permittivity is 8.8.", "In size, the largest longitudinal d is 1.9 pC/N, along (x, y, z) = (−0.41, 0.60, 0.69). The largest voltage coefficient g of a plate with electrodes on its faces, which is d over the free crystal's permittivity, both along its normal, is 24.7 mV m/N, along (x, y, z) = (−0.38, 0.60, 0.71). The largest shear coefficient of any cut is 3.1 pC/N in size, with the field along (x, y, z) = (−0.45, 0.00, 0.89), and the shear in a plane that contains the field. The hydrostatic coefficient, which is the polarisation that an equal pressure on all sides gives, is 1.9 pC/N in size. For a field along the polar axis, in whichever sense gives the larger result, the least of the three principal strain coefficients is −0.3 pC/N. That is no further from zero than its error of 0.8 pC/N, so its sign isn't settled.", "For comparison, the crystal was relaxed again and calculated wholly in PBEsol, with a U of 2.4 eV on V. Its volume there is 0.5% smaller. Its gap on the k-mesh is then 2.01 eV. That gives a largest longitudinal e of 0.47 C/m² and d of 2.3 pC/N. That relaxation, and any run in PBEsol with phonons or Berry phases, count in this record's times, but not in its values."]}, "run_times": {"this_property": ["r²SCAN+U finite-difference Γ-point phonons with their ground state (22 atoms, 60 k-points, spin-polarised): 3.5 min on 16 vCPUs (AMD EPYC).", "r²SCAN+U single point with Berry-phase polarisation, 43 runs (22 atoms, spin-polarised): from 7 s (4×4×4 k-mesh) to 59 s (5×5×5 k-mesh) on 16 vCPUs, summing to 19 min.", "HSE06 single point (22 atoms, 18 k-points, spin-polarised): 31 s on 16 vCPUs (Intel Xeon).", "HSE06 DFPT permittivity and Born charges with their ground state (22 atoms, 18 k-points, further k-points of its own for the field's response, spin-polarised): 4.8 min on 32 vCPUs (Intel Xeon).", "PBEsol+U single point (22 atoms, 36 k-points, spin-polarised): 22 s on 4 vCPUs (AMD EPYC).", "PBEsol+U single point (22 atoms, 144 k-points, spin-polarised): 23 s on 16 vCPUs (AMD EPYC).", "PBEsol+U relaxation (22 atoms, 36 k-points, spin-polarised, 6 steps): 17 s on 16 vCPUs (AMD EPYC).", "PBEsol+U single point with band energies, 2 runs (22 atoms, 144 k-points, spin-polarised): 23 s (bands at 15 k-points) and 36 s (bands at 107 k-points) on 16 vCPUs (AMD EPYC).", "PBEsol+U DFPT Γ-point phonons, permittivity and Born charges with their ground state (22 atoms, 60 k-points, further k-points of its own for the field's response, spin-polarised): 1.7 min on 16 vCPUs (AMD EPYC).", "PBEsol+U single point with Berry-phase polarisation, 5 runs (22 atoms, 4×4×4 k-mesh, spin-polarised): 41 to 42 s each on 4 vCPUs (Intel Xeon), summing to 3.5 min.", "PBEsol+U single point with Berry-phase polarisation, 4 runs (22 atoms, 4×4×4 k-mesh, spin-polarised): 14 to 40 s each on 16 vCPUs, summing to 95 s.", "Together these used 10 vCPU-hours."]}}